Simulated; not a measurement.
{"formula": "Cu3MgV4O14", "space_group": "P1", "property": "magnetic ground state among collinear orders", "method": {"name": "r²SCAN", "program": "dft", "known_error": "On insulators without a U in our tests, it told rightly whether a magnet has a net moment or is an antiferromagnet in 124 of 135, missed measured ordered moments by 0.4 μB on average, and gave an order to 9 of 22 that really have none. Its competing phases and elements may have used one too. Put on one zero, their energies agreed within 0.13 meV per atom in nine of ten, but about one magnetic run in fifty ended in another state."}, "notes": ["The moments are spins alone, and a site's is that within a sphere whose radius is about 0.4 of its atom's shortest bond.", "A label such as Cu1 counts that element's sites, in the structure's order."], "caution": "Some of these results are doubtful; see the notes after them.", "structure": {"cell": {"a": 5.527, "b": 5.597, "c": 10.099, "alpha": 104.09, "beta": 103.53, "gamma": 92.44}, "sites": [["Cu", "1a", 0, 0, 0], ["Cu", "1a", 0.15, 0.8525, 0.5014], ["Cu", "1a", 0.6239, 0.6094, 0.5285], ["Mg", "1a", 0.7969, 0.4965, 0.0368], ["V", "1a", 0.3793, 0.7779, 0.225], ["V", "1a", 0.3805, 0.6789, 0.7998], ["V", "1a", 0.8403, 0.2293, 0.3022], ["V", "1a", 0.9393, 0.2286, 0.7272], ["O", "1a", 0.0335, 0.0627, 0.3846], ["O", "1a", 0.0856, 0.7641, 0.1162], ["O", "1a", 0.1998, 0.8654, 0.8763], ["O", "1a", 0.2519, 0.3666, 0.7684], ["O", "1a", 0.3759, 0.7174, 0.3856], ["O", "1a", 0.3906, 0.7378, 0.6382], ["O", "1a", 0.5308, 0.077, 0.2566], ["O", "1a", 0.5354, 0.5737, 0.1427], ["O", "1a", 0.6651, 0.7148, 0.9097], ["O", "1a", 0.7506, 0.4035, 0.6487], ["O", "1a", 0.8476, 0.5146, 0.4099], ["O", "1a", 0.8651, 0.2198, 0.8845], ["O", "1a", 0.9222, 0.2493, 0.1499], ["O", "1a", 0.9178, 0.9437, 0.6154]], "relaxed_in": "r²SCAN", "starting_structure": "a calculated one from the Materials Project"}, "values": {"magnetic_order": "ferrimagnetic", "kind_of_order_is_decided_in_this_method": true, "net_moment_μB_per_formula_unit": 1.0, "magnetisation_T": 0.04, "site_moments_μB": {"Cu1": 0.67, "Cu2": -0.66, "Cu3": 0.67, "O1": -0.04, "O2": 0.05, "O3": 0.04, "O10": 0.05, "O11": 0.05, "O12": 0.07, "O13": 0.06, "O14": -0.04}, "list_of_orders": [{"order": "the ground state's order (spins opposed in all of the Cu2–Cu3 pairs at 2.97 Å, all at 3.26 Å, none of the Cu1–Cu3 pairs at 4.67 Å and all of the Cu2–Cu3 pairs at 4.79 Å)", "energy_meV_per_magnetic_atom": -10.3}, {"order": "spins opposed in all of the Cu2–Cu3 pairs at 2.97 Å, none at 3.26 Å, all of the Cu1–Cu3 pairs at 4.67 Å and none of the Cu2–Cu3 pairs at 4.79 Å", "energy_meV_per_magnetic_atom": -9.5}, {"order": "spins opposed in all of the Cu2–Cu3 pairs at 2.97 Å, all at 3.26 Å, none of the Cu1–Cu3 pairs at 4.67 Å and none of the Cu2–Cu3 pairs at 4.79 Å", "energy_meV_per_magnetic_atom": -8.1}, {"order": "parallel spins", "energy_meV_per_magnetic_atom": 0}]}, "ground_state": {"method": "r²SCAN", "program": "dft", "energy_above_hull_meV_per_atom": 4}, "notes_on_the_results": {"notes": ["By their coarse meshes of k-points, the list's energies can be several meV off.", "Spins are opposed in all of the Cu2–Cu3 pairs at 2.99 Å and in all at 3.26 Å.", "This is the lowest state found from 33 collinear starts. The list's distances and energies, per Cu, are from rougher runs with fewer k-points, on the structure relaxed from parallel spins. With the two compared states relaxed and with the full k-points, this state lies 11.0 meV per Cu below parallel spins. The list leaves out further states, from −7.9 up.", "Without a U, the gap in r²SCAN of a compound with moments on an open d shell can be several times too narrow."]}}